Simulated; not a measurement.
{"formula": "Ca2MgSb2", "space_group": "Cmc2_1", "property": "second-order optical susceptibility", "method": {"name": "r²SCAN perturbation theory to third order, for the electrons at low frequency with the ions held, on the structure from r²SCAN+rVV10", "program": "The DFT code, with our own scripts for the figures over directions", "known_error": "In our tests on CdTe, ZnGeP₂, GaAs and ZnO, whose gaps in r²SCAN are under 1.5 eV, the largest entries were 1.2, 1.2, 1.35 and 3.2 times those measured with infrared light (ZnO's by Zu et al., arXiv:2304.14532), and a smaller entry was far rougher."}, "notes": ["The response has local fields but no excitons, and keeps r²SCAN's own gap, which is about 0.9 eV on its k-mesh, though a mesh can miss the band edges.", "d is half of χ⁽²⁾, in Voigt's notation with x, y and z along a, b and c. Symmetry, and Kleinman's at low frequency, gives the entries that aren't listed, and all change sign in the inverted crystal.", "A powder's d is Kurtz and Perry's root mean square over orientations, which ignores phase matching. The largest d is a size, without its sign.", "The values leave out spin–orbit coupling.", "The remaining notes are on the crystal's structure and ground state.", "Without spin–orbit coupling, a narrow gap in r²SCAN+rVV10 of a compound of Sb, Te, Hg or Tl can be too wide as well as too narrow.", "With spin–orbit coupling a gap in r²SCAN+rVV10 is usually too narrow, so it needn't be nearer the real one than the gap without."], "values": {"powder_d_pm_per_V": 13.3, "largest_d_with_pump_and_harmonic_polarised_alike_pm_per_V": 19.2, "light_polarised_for_that_d": "at θ = 52° from z and φ = 90° from x", "d_pm_per_V": {"d32": -15.5, "d31": 15.3, "d33": -6.23}, "refractive_indices_for_light_polarised": {"along a": 3.048, "along b": 3.06, "along c": 3.009}, "miller_ratio_pm_per_V": 0.024}, "structure": {"cell": {"a": 4.631, "b": 17.309, "c": 7.39}, "sites": [["Ca", "4a", 0, 0.0254, 0], ["Ca", "4a", 0, 0.1987, 0.3209], ["Mg", "4a", 0, 0.4013, 0.1663], ["Sb", "4a", 0, 0.177, 0.767], ["Sb", "4a", 0, 0.4349, 0.7834]], "relaxed_in": "r²SCAN+rVV10", "starting_structure": "a calculated one from the Open Quantum Materials Database"}, "ground_state": {"method": "r²SCAN+rVV10", "program": "dft", "energy_above_hull_meV_per_atom": 0, "magnetic_order": "none"}, "notes_on_the_results": {"notes": ["Miller's ratio is the powder's d over the cube of the mean linear susceptibility. The run bounds its own numerical error at 0.05 pm/V in an entry of d."]}, "run_times": {"this_property": ["r²SCAN DFPT Raman tensors and χ⁽²⁾ with their ground state (10 atoms, 75 k-points, 486-point k-mesh for the density and further k-points of its own for the field's response): 16 min on 16 vCPUs (Intel Xeon)."]}}